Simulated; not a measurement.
{"formula": "Ag2Au3Al2", "space_group": "C2/m", "property": "relaxed structure and formation energy", "method": {"name": "r²SCAN", "program": "our DFT code", "known_error": "On alloys and other crystals with few anions or none in our tests, it missed measured formation enthalpies by 0.05 eV per atom and volumes by 1.5% on average. Its competing phases and elements may have used any of our builds. Put on one zero, their energies agreed within 0.13 meV per atom in nine of ten, but about one magnetic run in fifty ended in another state."}, "notes": ["The values with spin–orbit coupling rest on a further run, with no atom moved. All the others leave it out. In our tests on six compounds, our DFT code and VASP differed by 0.01 eV per atom on average in the coupling's effect on the formation energy.", "The hull is built from a list of measured and predicted phases of these elements, in the same method. Most of those were relaxed by a learned potential and then loosely by DFT, which in a few left the potential's cell as it was.", "In our tests the cohesive energies of 22 transition metals missed by 0.4 eV per atom on average, and a compound carries its elements' errors in proportion.", "The states at the Fermi level are averaged over about 0.1 eV.", "A label such as Au1 counts that element's sites, in the structure's order.", "The formation energy is relative to fcc Ag, fcc Au and fcc Al.", "Our list of phases has no other structure of this formula, so none was compared."], "values": {"formation_energy_eV_per_atom": -0.165, "energy_above_hull_meV_per_atom": 101, "cohesive_energy_eV_per_atom": 3.48, "band_gap_eV": 0.0, "states_at_fermi_level_per_eV_per_atom": 0.26, "unenhanced_sommerfeld_coefficient_mJ_per_K2_per_mol_of_atoms": 0.6, "density_g_per_cm3": 11.73, "volume_Å3_per_atom": 17.4, "magnetic_order": "none", "formation_energy_with_spin_orbit_eV_per_atom": -0.179, "band_gap_with_spin_orbit_eV": 0.0, "states_at_fermi_level_with_spin_orbit_per_eV_per_atom": 0.26, "dimensions_of_bonding": 3, "is_polar": false, "nearest_neighbours_Å": {"Au–Al": 2.55, "Ag–Al": 2.75}, "neighbours": {"Ag": "4 Al (1 at 2.75, 2 at 2.79 and 1 at 2.86 Å) and 8 Au at 3.00 to 3.22 Å", "Au1": "4 Al at 2.60 Å, 2 Au at 2.84 Å and 6 Ag (2 at 3.08 and 4 at 3.11 Å)", "Au2": "3 Al (1 at 2.55 and 2 at 2.68 Å), 4 Au (1 at 2.73, 1 at 2.84 and 2 at 2.95 Å) and 5 Ag (1 at 3.00, 2 at 3.05 and 2 at 3.22 Å) [distorted cuboctahedron]", "Al": "5 Au (1 at 2.55, 2 at 2.60 and 2 at 2.68 Å) and 4 Ag (1 at 2.75, 2 at 2.79 and 1 at 2.86 Å)"}, "shortest_distances_of_other_pairs_Å": {"Al–Al": 3.15, "Ag–Ag": 3.57}, "lowest_mixture_of_other_formulas": [{"formula": "Au7Al4", "space_group": "P2_1/m", "share_of_atoms": 0.419, "formation_energy_eV_per_atom": -0.349, "structure_is_from": "our own calculations"}, {"formula": "Ag3Au", "space_group": "Pm-3m", "share_of_atoms": 0.381, "formation_energy_eV_per_atom": -0.059, "structure_is_from": "the Materials Project"}, {"formula": "AuAl2", "space_group": "Fm-3m", "share_of_atoms": 0.2, "formation_energy_eV_per_atom": -0.483, "structure_is_from": "the Materials Project"}], "energy_above_that_mixture_meV_per_atom": 101}, "structure": {"cell": {"a": 9.238, "b": 4.141, "c": 6.799, "beta": 110.49}, "sites": [["Ag", "4i", 0.3544, 0, 0.2173], ["Au", "2a", 0, 0, 0], ["Au", "4i", 0.1283, 0, 0.4448], ["Al", "4i", 0.3515, 0, 0.7953]], "relaxed_in": "r²SCAN", "before_relaxation": {"source": "a calculated one from the Alexandria database", "space_group": "C2/m", "cell": {"a": 9.314, "b": 4.131, "c": 6.853, "beta": 109.25}, "sites": [["Ag", "4i", 0.3664, 0, 0.2285], ["Au", "2a", 0, 0, 0], ["Au", "4i", 0.129, 0, 0.4414], ["Al", "4i", 0.3404, 0, 0.7998]]}}, "notes_on_the_results": {"notes": ["DFT reaches this structure both by itself and after a learned potential has taken the relaxation's first steps. No distortion of lower symmetry was looked for, except any that an order of spins or orbitals brings, so the crystal may be unstable against one.", "No lower state came from starting with parallel spins."]}, "run_times": {"relaxation_and_ground_state": ["The learned potential PET-MAD, first guess at the structure, which DFT may not use (7 atoms): 15 s on 4 vCPUs (AMD EPYC).", "Our DFT code, r²SCAN single point, 5 runs (7 atoms): from 8 s (72 k-points, spin-polarised) to 13 s (288 k-points, spin-polarised, light settings) on 4 vCPUs, summing to 49 s.", "Our DFT code, r²SCAN single point (7 atoms, 810 k-points): 9 s on 16 vCPUs (AMD EPYC).", "Our DFT code, r²SCAN relaxation, 2 runs (7 atoms): 12 s (288 k-points, 7 steps) and 18 s (810 k-points, 5 steps) on 16 vCPUs (AMD EPYC).", "Our DFT code, r²SCAN relaxation (7 atoms, 120 k-points, 4 steps): 10 s on 4 vCPUs (AMD EPYC).", "Our DFT code, r²SCAN single point with band energies (7 atoms, 400 k-points, bands at 533 k-points): 12 s on 16 vCPUs (AMD EPYC).", "Our DFT code, r²SCAN single point with density of states (7 atoms, 192 k-points, 1,536-point k-mesh for the density of states): 9 s on 16 vCPUs (AMD EPYC).", "Our DFT code, r²SCAN+SOC single point with density of states (7 atoms, 192 k-points, 1,536-point k-mesh for the density of states): 34 s on 16 vCPUs (AMD EPYC).", "Together these used 30 vCPU-minutes."]}}